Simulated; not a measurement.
{"series": "Ca on C's site in different crystals, at a charge of +2, as a scatterer of heat", "what_changes": "the host, in order of its own conductivity", "about": "These values are gathered from the members' own records, and the series may have further members that aren't given here. A pair of members is compared in the methods that have both. The methods disagree on it if two put it in opposite orders, each by more than any stated margin, and it's otherwise too close to tell if one is within that margin. Signs are counted likewise. A percentage is null where the mean size is within the margin. Agreement between methods doesn't show that they're right.", "quantities": [{"quantity": "the thermal resistivity that 1e20 defects per cm³ add at 300 K, in m K/kW", "methods_and_checks": ["Each value is from VASP's force constants in that method, our T-matrix for one defect, and phono3py's Boltzmann equation, with our own sum over the three lowest branches. HSE06 and PBEsol take part of their force constants from r²SCAN, so the three aren't independent. Scattering by free carriers is left out, and for dopants that give them the measured added resistivity is typically four times r²SCAN's. For other impurities r²SCAN's is typically off by a factor of 1.6, either way. Both missed our pass mark of 1.5. Defects nearly always lower the conductivity, so the tally of signs says little here."], "members": [{"member": "4H-SiC", "note": "It's rough in every method, for a reason that its own record gives. It's at 2b (0.3333, 0.6667, 0.4381). In r²SCAN the guest has moved 1.0 Å off the site of the C that it replaces, so it isn't a plain substitution.", "r²SCAN": 5.07, "HSE06": 5.08, "PBEsol": 5.42}, {"member": "3C-SiC", "note": "In r²SCAN the guest has moved 1.0 Å off the site of the C that it replaces, so it isn't a plain substitution.", "r²SCAN": 4.0, "HSE06": 4.15, "PBEsol": 4.52}, {"member": "diamond", "note": "It's rough in r²SCAN and HSE06, for a reason that its own record gives.", "r²SCAN": 1.81, "HSE06": 1.69}], "agreement": {"all methods": {"on_each_member's_sign": {"agree": 3, "disagree": 0}, "on_each_pair's_order": {"agree": 3, "disagree": 0}}, "HSE06 against r²SCAN": {"on_each_member's_sign": {"agree": 3, "disagree": 0}, "on_each_pair's_order": {"agree": 3, "disagree": 0}, "mean_difference": 0.0133, "mean_absolute_difference_as_percent_of_the_mean_size": 2.6, "mean_absolute_difference_in_changes_between_members_as_percent_of_their_mean_size": 8.3}, "PBEsol against r²SCAN": {"on_each_member's_sign": {"agree": 2, "disagree": 0}, "on_each_pair's_order": {"agree": 1, "disagree": 0}, "mean_difference": 0.435, "mean_absolute_difference_as_percent_of_the_mean_size": 9.6, "mean_absolute_difference_in_changes_between_members_as_percent_of_their_mean_size": 15.9}}}, {"quantity": "the fall in the conductivity, as a mean over directions, at 300 K with 1e20 defects per cm³, in per cent", "methods_and_checks": ["Each value is from VASP's force constants in that method, our T-matrix for one defect, and phono3py's Boltzmann equation, with our own sum over the three lowest branches. HSE06 and PBEsol take part of their force constants from r²SCAN, so the three aren't independent. Scattering by free carriers is left out, and for dopants that give them the measured added resistivity is typically four times r²SCAN's. For other impurities r²SCAN's is typically off by a factor of 1.6, either way. Both missed our pass mark of 1.5. Defects nearly always lower the conductivity, so the tally of signs says little here."], "members": [{"member": "4H-SiC", "note": "It's rough in every method, for a reason that its own record gives. It's at 2b (0.3333, 0.6667, 0.4381). In r²SCAN the guest has moved 1.0 Å off the site of the C that it replaces, so it isn't a plain substitution.", "r²SCAN": 67.6, "HSE06": 69.7, "PBEsol": 69.2}, {"member": "3C-SiC", "note": "In r²SCAN the guest has moved 1.0 Å off the site of the C that it replaces, so it isn't a plain substitution.", "r²SCAN": 65.6, "HSE06": 68.2, "PBEsol": 67.6}, {"member": "diamond", "note": "It's rough in r²SCAN and HSE06, for a reason that its own record gives.", "r²SCAN": 80.3, "HSE06": 81.0}], "agreement": {"margin": 1.0, "all methods": {"on_each_member's_sign": {"agree": 3, "disagree": 0}, "on_each_pair's_order": {"agree": 3, "disagree": 0}}, "HSE06 against r²SCAN": {"on_each_member's_sign": {"agree": 3, "disagree": 0}, "on_each_pair's_order": {"agree": 3, "disagree": 0}, "mean_difference": 1.8, "mean_absolute_difference_as_percent_of_the_mean_size": 2.5, "mean_absolute_difference_in_changes_between_members_as_percent_of_their_mean_size": 12.9}, "PBEsol against r²SCAN": {"on_each_member's_sign": {"agree": 2, "disagree": 0}, "on_each_pair's_order": {"agree": 1, "disagree": 0}, "mean_difference": 1.8, "mean_absolute_difference_as_percent_of_the_mean_size": 2.7, "mean_absolute_difference_in_changes_between_members_as_percent_of_their_mean_size": 20.0}}}, {"quantity": "the guest's mean stiffness against being moved alone, as a change in per cent from that of the atom that it replaces", "methods_and_checks": ["Each value is from VASP's force constants in that method, our T-matrix for one defect, and phono3py's Boltzmann equation, with our own sum over the three lowest branches. HSE06 and PBEsol take part of their force constants from r²SCAN, so the three aren't independent. Scattering by free carriers is left out, and for dopants that give them the measured added resistivity is typically four times r²SCAN's. For other impurities r²SCAN's is typically off by a factor of 1.6, either way. Both missed our pass mark of 1.5."], "members": [{"member": "4H-SiC", "note": "It's rough in every method, for a reason that its own record gives. It's at 2b (0.3333, 0.6667, 0.4381). In r²SCAN the guest has moved 1.0 Å off the site of the C that it replaces, so it isn't a plain substitution.", "r²SCAN": -44.0, "HSE06": -44.0, "PBEsol": -44.0}, {"member": "3C-SiC", "note": "In r²SCAN the guest has moved 1.0 Å off the site of the C that it replaces, so it isn't a plain substitution.", "r²SCAN": -44.0, "HSE06": -45.0, "PBEsol": -44.0}, {"member": "diamond", "note": "It's rough in r²SCAN and HSE06, for a reason that its own record gives.", "r²SCAN": -54.0, "HSE06": -56.0}], "agreement": {"margin": 2.0, "all methods": {"on_each_member's_sign": {"agree": 3, "disagree": 0}, "on_each_pair's_order": {"agree": 2, "disagree": 0, "too_close_to_tell": 1}}, "HSE06 against r²SCAN": {"on_each_member's_sign": {"agree": 3, "disagree": 0}, "on_each_pair's_order": {"agree": 2, "disagree": 0, "too_close_to_tell": 1}, "mean_difference": -1.0, "mean_absolute_difference_as_percent_of_the_mean_size": 2.1, "mean_absolute_difference_in_changes_between_members_as_percent_of_their_mean_size": 20.0}, "PBEsol against r²SCAN": {"on_each_member's_sign": {"agree": 2, "disagree": 0}, "on_each_pair's_order": {"agree": 0, "disagree": 0, "too_close_to_tell": 1}, "mean_difference": 0.0, "mean_absolute_difference_as_percent_of_the_mean_size": 0.0, "mean_absolute_difference_in_changes_between_members_as_percent_of_their_mean_size": null}}}]}